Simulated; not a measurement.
{"formula": "La8RuPd2C", "space_group": "P2/m", "property": "optical response and colour of a metal", "method": {"name": "r²SCAN", "program": "dft", "known_error": "In our tests on 21 metals, its reflectance near 633 nm missed the measured one by 4 percentage points in the median, but by 19 to 28 in copper, TiN and AuAl₂, and in an earlier test by 38 in VN."}, "notes": ["The spectrum is that of independent particles, without local fields or spin–orbit coupling. The free electrons' damping isn't calculated, but taken as 0.1 eV. The transitions between bands are smeared by 0.1 eV, and their lifetimes, which would smooth peaks and dips, are left out.", "A reflectance is a flat surface's at normal incidence, and the colour is that of its mirror reflection in daylight. They and ε are means over polarisations. The film is free-standing and has that mean ε, and the sunlight is AM1.5G. The sphere is far smaller than the wavelength, and a value for a range is a mean over photon energy.", "r²SCAN misplaces the f levels of La, so the transitions from or to them are unreliable.", "The lowest plasmon is taken as the first energy at which ε₁ rises through zero with an ε₂ under 2, or under 5 if that zero is sharp. The strongest peak of energy loss can lie far higher. Over 8 eV ε₁ often grazes zero, so the plasmon can be many eV wide, and another zero could have counted. Its energy hasn't been tested against measurement."], "values": {"unscreened_plasma_energy_of_free_electrons_eV": 1.96, "least_unscreened_plasma_energy_over_polarisations_eV": 1.49, "polarisation_of_plasmon_and_onset": "in the direction in which the crystal conducts best", "lowest_plasmon_eV": 10.55, "interband_onset_eV": null, "reflectance_percent": {"450 nm": 51, "550 nm": 50, "633 nm": 49, "650 nm": 49}, "permittivity_at_633_nm": {"ε1": 0.77, "ε2": 15}, "interband_ε2": {"0.5 eV": 59, "0.75 eV": 40, "1 eV": 33, "1.25 eV": 27, "1.5 eV": 21, "2 eV": 16, "3 eV": 11, "5 eV": 5.4}, "colour_CIELAB": {"L*": 76, "a*": 0, "b*": -1, "C*": 1}, "sunlight_absorbed_by_an_opaque_piece_percent": 45, "daylight_through_a_10_nm_film_percent": 29, "width_of_hyperbolic_range_eV": 0.0, "absorption_of_a_small_sphere_in_water_um2_per_um3": {"400 to 700 nm": 19, "700 to 1350 nm": 6.4}, "mean_interband_ε2_from_800_to_2500_nm": 34}, "structure": {"cell": {"a": 6.789, "b": 8.294, "c": 6.823, "beta": 91.46}, "sites": [["La", "2m", 0.2616, 0, 0.3321], ["La", "2n", 0.2508, 0.5, 0.3008], ["La", "4o", 0.2083, 0.2654, 0.8416], ["Ru", "1a", 0, 0, 0], ["Pd", "2l", 0.5, 0.2582, 0.5], ["C", "1b", 0, 0.5, 0]], "relaxed_in": "r²SCAN", "starting_structure": "a calculated one from the Alexandria database"}, "ground_state": {"method": "r²SCAN", "program": "dft", "energy_above_hull_meV_per_atom": 93, "magnetic_order": "none"}, "notes_on_the_results": {"notes": ["The free electrons' plasma energy is 1.96 eV (2.3 at 35° from a, 2.0 at 36° from c and 1.5 along b). The plasmon is given for light polarised in the direction in which the crystal conducts best. That polarisation's ε₁ first rises through zero at 3.66 eV, but with an ε₂ of 6.5 that is too damped to count as a plasmon. The lowest zero that is sharp, or has little loss, is the plasmon at 10.55 eV.", "For light polarised in the direction in which the crystal conducts best, the ε₂ of the transitions between bands is already over 1 at 0.3 eV, the lowest energy that is looked at, so no onset is given. A clear window, in which it stays under 1 just above the plasmon, is looked for only where the plasmon lies under 5 eV.", "At 633 nm, by axis, ε is −1.2 + 15i along a, 0.64 + 15i along c and 2.9 + 16i along b. Depending on the polarisation, the reflectance runs from 47 to 51%, a contrast of 4 points.", "The absorption of a small sphere of it in water has no strong, clear peak between 0.5 and 5 eV, but rises to 97 μm² per μm³ by 5 eV. The sphere's plasmon needs ε₁ near −3.5 and a small ε₂.", "From 0.3 eV, the lowest energy that is looked at, to 1.38 eV, ε₁ is negative for one polarisation and positive for another, and that is the widest of several such stretches. But to count as hyperbolic it has to be larger in size than ε₂ in both, and no such range is 0.05 eV wide. Within that stretch it comes nearest at 0.30 eV, where ε is −50 + 114i at 31° from a and 19 + 101i along b."]}, "run_times": {"this_property": ["r²SCAN single point with independent-particle optics (12 atoms, 150 k-points, 75-point k-mesh for the optics, 287 bands, k·p interpolation between the k-points): 57 s on 16 vCPUs (AMD EPYC)."]}}